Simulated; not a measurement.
{"formula": "Ti3Rh2Pd2", "space_group": "C2/m", "property": "plasma frequency and Fermi velocity", "method": {"name": "r²SCAN", "program": "The DFT code and BoltzTraP2 26.3.1", "known_error": "In our tests on 28 metals, its plasma frequencies missed the measured ones by 13% in the median and were mostly too high, most of all in the magnets Fe and FeSn, at 1.7 and 2.6 times the measured."}, "notes": ["BoltzTraP2 interpolated the bands from 3946 irreducible k-points. The sums over the Fermi surface are at 300 K, without spin–orbit coupling. The plasma frequency is Drude's, unscreened. All electrons are taken to have one mean free path λ, which isn't calculated. Correlations that make electrons heavier are left out."], "structure": {"cell": {"a": 8.383, "b": 3.934, "c": 6.578, "beta": 104.74}, "sites": [["Ti", "2a", 0, 0, 0], ["Ti", "4i", 0.399, 0, 0.2889], ["Rh", "4i", 0.3051, 0, 0.8758], ["Pd", "4i", 0.1328, 0, 0.4192]], "relaxed_in": "r²SCAN", "starting_structure": "a calculated one from the Alexandria database"}, "values": {"plasma_frequency_eV": 2.79, "rms_fermi_velocity_1e5_m_per_s": 2.38, "resistivity_times_mean_free_path_1e-16_ohm_m2": 17.0, "lowest_plasma_frequency_eV": 2.52, "highest_plasma_frequency_eV": 3.13, "resistivity_times_mean_free_path_along_best_axis_1e-16_ohm_m2": 13.8, "resistivity_times_mean_free_path_along_worst_axis_1e-16_ohm_m2": 20.2}, "ground_state": {"method": "r²SCAN", "program": "dft", "energy_above_hull_meV_per_atom": 54, "magnetic_order": "none"}, "notes_on_the_results": {"notes": ["The plasma frequency is 3.13 eV at 12° from [101], 2.67 at 2° from [10−1] and 2.52 along b, with a root mean square of 2.79. On their own k-mesh, these sums have 0.79 states per eV and atom at the Fermi level.", "The resistivity times λ is 13.8 × 10⁻¹⁶ Ω m² at 11° from [101], 18.2 at 3° from [10−1] and 20.2 along b, with a harmonic mean of 17.0."]}, "run_times": {"this_property": ["r²SCAN single point with band energies, 10 runs (7 atoms, 400 k-points): from 8 s (bands at 199 k-points) to 21 s (bands at 1,315 k-points) on 16 vCPUs (AMD EPYC), summing to 2.2 min.", "BoltzTraP2, band interpolation and Boltzmann transport, 3 runs (7 atoms, 6 bands): from 5 s (199 irreducible k-points) to 17 s (1,543 irreducible k-points) on 4 vCPUs (AMD EPYC), summing to 27 s.", "BoltzTraP2, band interpolation and Boltzmann transport (7 atoms, 6 bands, 3,946 irreducible k-points): 53 s on 32 vCPUs (AMD EPYC).", "Together these used 66 vCPU-minutes."]}}